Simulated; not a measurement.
{"formula": "TlPu2Br6", "space_group": "P-31m", "property": "Bader charges", "method": {"name": "r²SCAN+U (U = 1 eV on Pu), with Bader's analysis of the density", "program": "our DFT code", "known_error": "In our tests on over 100 crystals, our DFT code's and VASP's mean charges of an element differed by 0.01 e in the median, and by about 0.3 e at most, in perchlorates, where our DFT code's match a calculation with all the electrons."}, "notes": ["A Bader charge is not an oxidation state: in a salt it's usually smaller, and in an alloy it also counts how the atoms share the space.", "Our own script averages the atoms' charges, and gives any maximum of the density on a bond between two like atoms of a non-metal or metalloid to those atoms.", "The values leave out spin–orbit coupling.", "The remaining notes are on the crystal's structure and ground state.", "An order of f orbitals can distort a crystal far more here than it really does.", "r²SCAN+U can choose the wrong magnetic order, or give one to a crystal that really has none."], "caution": "The crystal's structure or ground state is in some doubt; see the notes after the results.", "values": {"mean_charges_e": {"Tl": 0.75, "Pu": 1.75, "Br": -0.71}, "mean_basin_volumes_Å3": {"Tl": 35.1, "Pu": 23.3, "Br": 43.4}}, "structure": {"cell": {"a": 7.647, "c": 7.027}, "sites": [["Tl", "1a", 0, 0, 0], ["Pu", "2d", "1/3", "2/3", 0.5], ["Br", "6k", 0.366, 0, 0.2608]], "relaxed_in": "r²SCAN+U (U = 1 eV on Pu)", "starting_structure": "a calculated one from the Alexandria database"}, "ground_state": {"method": "r²SCAN+U", "program": "our DFT code", "energy_above_hull_meV_per_atom": 11, "magnetic_order": "ferromagnetic", "kind_of_order_is_decided_in_this_method": false}, "notes_on_the_results": {"notes": ["The basins leave out 4% of the cell, where the density is under 0.001 electrons per bohr³.", "The remaining notes are on the crystal's structure and ground state.", "The ground state's moments on plutonium are the spins alone, without the orbital moments that spin–orbit coupling brings. The real moments on plutonium, and their order, may be quite different, or they may vanish.", "The magnetic order is undecided, since the lowest states are too close to rank with confidence.", "An order of the f orbitals strains the crystal by up to 1.6% and shifts atoms by up to 0.05 Å, which is averaged out in the structure that is given."]}, "run_times": {"this_property": ["Our DFT code, r²SCAN+U single point with Bader charges (9 atoms, 120 k-points, spin-polarised): 55 s on 16 vCPUs (AMD EPYC)."]}}